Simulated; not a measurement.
{"formula": "CdSnAsP", "space_group": "Cc", "property": "infrared spectrum", "method": {"name": "r²SCAN+rVV10, from the harmonic vibrations at Γ and the Born charges, with the response to a field in r²SCAN", "program": "dft", "known_error": "In our tests of r²SCAN on 200 measured infrared and Raman lines of 41 crystals, half of the frequencies were within 1.6% and nine in ten within 7%, soft ones worst, but no intensity was compared with a measurement."}, "notes": ["By symmetry, the optical modes are 10A′ + 11A″, seen in both Raman and infrared spectra.", "Only a few kinds of bond are examined in naming a mode's motion, so it may also stretch others.", "The lines are at their harmonic, transverse frequencies. Stability away from Γ wasn't calculated. Intensities are areas, averaged over directions and for a mole of the formula as it's written. A relative one has the largest as 100. Brackets give the direction of the field that is absorbed. Only the main shares of the kinetic energy are given.", "The values leave out spin–orbit coupling."], "caution": "Some of these results are doubtful; see the notes after them.", "values": {"infrared_active_lines": 21, "strongest_line_cm-1": 335, "its_intensity_km_per_mol": 176, "total_intensity_km_per_mol": 1101, "highest_polar_longitudinal_frequency_cm-1": 346, "lines": [{"frequency_cm-1": 49, "symmetry": "A″ (∥ b)", "relative_intensity": 0, "raman_active": true, "kinetic_energy": "Cd 62%, As 19%"}, {"frequency_cm-1": 49, "symmetry": "A′ (⊥ b)", "relative_intensity": 0, "raman_active": true, "kinetic_energy": "Cd 61%, As 18%, Sn 16%"}, {"frequency_cm-1": 68, "symmetry": "A′ (⊥ b)", "relative_intensity": 0, "raman_active": true, "kinetic_energy": "Cd 51%, Sn 34%"}, {"frequency_cm-1": 71, "symmetry": "A″ (∥ b)", "relative_intensity": 0, "raman_active": true, "kinetic_energy": "Cd 65%, Sn 23%"}, {"frequency_cm-1": 84, "symmetry": "A″ (∥ b)", "relative_intensity": 0, "raman_active": true, "kinetic_energy": "Sn 53%, Cd 24%, As 18%"}, {"frequency_cm-1": 85, "symmetry": "A′ (⊥ b)", "relative_intensity": 0, "raman_active": true, "kinetic_energy": "Sn 57%, Cd 23%"}, {"frequency_cm-1": 141, "symmetry": "A″ (∥ b)", "relative_intensity": 7, "raman_active": true, "kinetic_energy": "Cd 54%, Sn 39%"}, {"frequency_cm-1": 141, "symmetry": "A′ (⊥ b)", "relative_intensity": 7, "raman_active": true, "kinetic_energy": "Cd 54%, Sn 40%"}, {"frequency_cm-1": 169, "symmetry": "A″ (∥ b)", "relative_intensity": 0, "raman_active": true, "kinetic_energy": "Sn 65%, Cd 31%"}, {"frequency_cm-1": 190, "symmetry": "A″ (∥ b)", "relative_intensity": 13, "raman_active": true, "kinetic_energy": "As 81%, Cd 18%"}, {"frequency_cm-1": 193, "symmetry": "A′ (⊥ b)", "relative_intensity": 52, "raman_active": true, "kinetic_energy": "As 70%, Cd 27%"}, {"frequency_cm-1": 204, "symmetry": "A′ (⊥ b)", "relative_intensity": 13, "raman_active": true, "kinetic_energy": "As 75%, Sn 19%"}, {"frequency_cm-1": 214, "symmetry": "A″ (∥ b)", "relative_intensity": 8, "raman_active": true, "kinetic_energy": "As 78%, Sn 18%"}, {"frequency_cm-1": 224, "symmetry": "A″ (∥ b)", "relative_intensity": 32, "raman_active": true, "kinetic_energy": "As 64%, Sn 33%"}, {"frequency_cm-1": 232, "symmetry": "A′ (⊥ b)", "relative_intensity": 65, "raman_active": true, "kinetic_energy": "As 64%, Sn 35%"}, {"frequency_cm-1": 281, "symmetry": "A″ (∥ b)", "relative_intensity": 58, "raman_active": true, "kinetic_energy": "P 92%", "motion": "stretches Cd–P"}, {"frequency_cm-1": 284, "symmetry": "A′ (⊥ b)", "relative_intensity": 94, "raman_active": true, "kinetic_energy": "P 84%", "motion": "stretches Cd–P"}, {"frequency_cm-1": 300, "symmetry": "A′ (⊥ b)", "relative_intensity": 84, "raman_active": true, "kinetic_energy": "P 87%", "motion": "stretches Sn–P and Cd–P"}, {"frequency_cm-1": 321, "symmetry": "A″ (∥ b)", "relative_intensity": 79, "raman_active": true, "kinetic_energy": "P 86%", "motion": "stretches Sn–P and Cd–P"}, {"frequency_cm-1": 327, "symmetry": "A″ (∥ b)", "relative_intensity": 11, "raman_active": true, "kinetic_energy": "P 91%", "motion": "stretches Sn–P"}, {"frequency_cm-1": 335, "symmetry": "A′ (⊥ b)", "relative_intensity": 100, "raman_active": true, "kinetic_energy": "P 85%", "motion": "stretches Sn–P"}]}, "structure": {"cell": {"a": 8.501, "b": 8.502, "c": 7.228, "beta": 125.65}, "sites": [["Cd", "4a", 0, 0.1354, 0], ["Sn", "4a", 0.0113, 0.3777, 0.5008], ["As", "4a", 0.1341, 0.1243, 0.7497], ["P", "4a", 0.1296, 0.3808, 0.2514]], "relaxed_in": "r²SCAN+rVV10", "starting_structure": "a calculated one from the Open Quantum Materials Database"}, "ground_state": {"method": "r²SCAN+rVV10", "program": "dft", "energy_above_hull_meV_per_atom": 2, "magnetic_order": "none"}, "notes_on_the_results": {"notes": ["The second strongest line, at 284 cm⁻¹, is 94% as strong as the strongest, so a small error could make them change places.", "The Born charges, as means over directions and each element's atoms, are 2.14 for Cd, 2.58 for Sn, −2.13 for As and −2.59 for P.", "The remaining notes are on the crystal's structure and ground state.", "In r²SCAN+rVV10, a gap as narrow as this crystal's is often half the real one, or less."]}, "run_times": {"this_property": ["r²SCAN+rVV10 finite-difference Γ-point phonons with their ground state (8 atoms, 180 k-points): 3.4 min on 16 vCPUs (AMD EPYC).", "r²SCAN DFPT permittivity and Born charges with their ground state (8 atoms, 180 k-points, further k-points of its own for the field's response): 2.5 min on 16 vCPUs (AMD EPYC).", "Together these used 94 vCPU-minutes."]}}